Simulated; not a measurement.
{"formula": "SrFeRhP2", "space_group": "I-4m2", "property": "magnetocrystalline anisotropy and orbital moments", "method": {"name": "r²SCAN with spin–orbit coupling, in the projected form, by second variation, summed by tetrahedra", "program": "dft", "known_error": "On 20 ferromagnetic metals in our tests, given their measured structures and orders, it had the measured easy direction for 16 and the anisotropy constant within a factor of two for 10, but another order can reverse its sign. r²SCAN has no unique form for spins that can tilt. On 60 random magnets with small cells, in the DFT code but with smearing, older PAW data and coarser k-meshes, the spin–orbit part in its multicollinear form, which we trust less, differed from the projected form's by a median of 21%, and had the other sign for 6. In the projected form, second variation came within 10% of self-consistent runs for 56 of the 58 of those that had both."}, "notes": ["In the calculated order, spins are opposed in all of the Fe–Fe pairs at 3.98 Å and in none at 5.62 Å. The real crystal's pattern can be another.", "The anisotropy is for 0 K, and includes the dipolar energy. We haven't tested the orbital moments against measurements.", "The remaining notes are on the crystal's structure and ground state.", "r²SCAN puts the magnetic metals Cr, Fe and Co too low in energy beside many of their compounds, so one that has been made can seem unstable, most of all where that element is among its competing phases.", "r²SCAN can give a metal moments that are too large, or that the real one lacks, and can choose the wrong order."], "caution": "Some of these results are doubtful; see the notes after them.", "structure": {"cell": {"a": 3.975, "c": 11.474}, "sites": [["Sr", "2a", 0, 0, 0], ["Fe", "2c", 0, 0.5, 0.25], ["Rh", "2d", 0, 0.5, 0.75], ["P", "4e", 0, 0, 0.3514]], "relaxed_in": "r²SCAN", "starting_structure": "a calculated one from the Open Quantum Materials Database"}, "values": {"anisotropy_constant_MJ_per_m3": 0.21, "anisotropy_energy_meV_per_magnetic_atom": 0.12, "easy_axis": "c", "hard_axis": "[110]", "direction_is_clear_of_the_k_point_error": true, "orbital_moments_μB": {"spins along c": {"Fe": 0.02}, "spins along [1 −1 0]": {"Fe": 0.061}}}, "ground_state": {"method": "r²SCAN", "program": "dft", "energy_above_hull_meV_per_atom": 45, "magnetic_order": "antiferromagnetic"}, "notes_on_the_results": {"notes": ["Spin–orbit coupling is added to the collinear state by second variation. In r²SCAN the spin moments within atomic spheres are Fe ±2.31 μB.", "The easiest direction is c. Spins along [1 −1 0] cost 0.117 meV per magnetic atom more, and along [110], the hardest, 0.237. The barrier between the first two is K = 0.206 MJ/m³, to within about 0.076 from the k-points and how they are summed. The order has less symmetry than the crystal, and this is for the domain whose spins are reversed by the shortest step along [1 −1 1] and kept by that along [111].", "In meV per magnetic atom, the energy along [1 −1 0] less that along c is made of +0.193 from spin–orbit coupling in second variation with smearing, −0.086 from removing the smearing and +0.009 from the dipolar fields between the atoms (without a sample's shape). Half the change in each element's spin–orbit energy is Sr −0.016, Fe −0.288, Rh +0.507, P −0.022. That splits what two elements cause together equally between them, and would add up to the first part if second order were exact.", "Orbital moments are means over a site's atoms, projected on orthogonalised (Löwdin) atomic orbitals, in second variation, and positive where parallel to the atom's spin.", "The elements' parts nearly cancel, so second variation may be far off a self-consistent result.", "The dipolar part is summed over the spin density of the run without spin–orbit coupling. It leaves out each atom's field on itself, taking an atom to be all the points that lie nearest to it. With touching spheres as the atoms, it would be +0.010 meV per magnetic atom, in place of +0.009.", "In its projected form, r²SCAN sees the spin density only along the direction that is being tested, so a tilt of the spins away from that direction has no exchange field.", "The finest k-mesh has 8,100 points. The directions' energies are summed on it by tetrahedra, which have no smearing but converge more slowly with the k-mesh. The density, the spin and orbital moments and the elements' shares have a Gaussian smearing of 0.1 eV. The PAW data and the cutoff, of 561 eV, are the defaults of the DFT code."]}, "run_times": {"this_property": ["r²SCAN single point (10 atoms, 300 k-points, spin-polarised): 43 s on 4 vCPUs (Intel Xeon).", "NumPy and SciPy, dipolar sum over the spin density: 6 s on 4 vCPUs (Intel Xeon).", "r²SCAN single point with force-theorem magnetic anisotropy, continued from the converged state, 2 runs (10 atoms, 300 k-points, spin-polarised): 9.6 min (2,400-point k-mesh for the non-self-consistent bands) and 24 min (8,100-point k-mesh for the non-self-consistent bands) on 4 vCPUs (Intel Xeon).", "Together these used 2.3 vCPU-hours."]}}